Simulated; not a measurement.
{"step": "TaH3Cp2* + H* → TaH3(Cp)* + CpH*", "abbreviations": {"CpH": "cyclopentadiene, C5H6", "Cp": "cyclopentadienyl, C5H5"}, "face": "TaSi₂(10-12)", "about": "Part of a network of reactions for the thermal atomic layer deposition of TaSi2 on itself. The slab was cut from the crystal at rev-vdW-DF2's lattice (a = 4.800, c = 6.586 Å), and is 7.6 Å thick, with its lowest 52% of atoms held and Si outermost. In rev-vdW-DF2 it had the lowest surface energy of 24 endings of 6 low-index faces that aren't polar, each in its smallest cell, at chemical potentials midway between those of the film's equilibria with its two neighbouring solids. In rev-vdW-DF2's tests of this slab with Cl, CO and an adatom, a finer k-mesh than the energies' moved an energy of adsorption by up to 0.009 eV (0.6%), a wider cell (where the site was the same) by 0.01 eV (0.7%), and more held layers by 0.06 eV (3.8%), where the percentages are of those energies' mean size.", "method": "Plane-wave PAW DFT in our DFT code. rev-vdW-DF2 made the structures and vibrations, from starts that learned potentials proposed, and r²SCAN+rVV10, optB88-vdW and RPBE are single points on those structures. optB88-vdW is close kin to rev-vdW-DF2, so their agreement shows little, and RPBE has no dispersion, so it binds large fragments too weakly. A star marks what is adsorbed. Each fragment is alone in its cell on a clean face, where a film that grows is crowded and rough. Energies are electronic, with no zero-point energy unless they say so. The slab is Ta36Si80, with its lowest 60 atoms held, in a cell of 2.04 nm² by 27.5 Å, with a dipole correction. Its k-mesh is 2×2 shifted for structures and 2×2 shifted for energies, which are extrapolated from a Gaussian smearing of 0.2 eV. Each energy had a search for lower electronic states. rev-vdW-DF2's also tested for a magnet, and the other methods have spin only where it found one. Wavenumbers are with the slab held still, so by the reduced mass the stretch of a bond to one of its atoms is too low, by up to about half where that atom is much the lighter. Reactants and products are each at their lowest found, and apart, from runs that aren't among those timed here. For a metal complex that any cycle doses, a whole silane, H2, O2, O3 and N2O, that is only among the forms in which it lands from the gas. Atoms count as bonded within 1.22 times the sum of their covalent radii plus 0.1 Å, and hollows of different stacking aren't told apart.", "search": "The learned potential PET-MAD began 64 scans, and refined the lowest. Another learned potential climbed from 32 copies of the lowest tops. DFT tried 2 of the lowest paths, and a lower one may exist. Moves between sites and conformers are taken to be faster than the step. One calculator jumped between all these structures, which is the likely cause of any warning on its trajectory's energy.", "known_errors": ["Against 15 barriers of small molecules on Ru, Rh, Ir and NiAl, derived from measurements (three are those of functionals that match molecular beams, one of them RPBE), the mean absolute error was 0.41 eV (46% of the mean size) in rev-vdW-DF2, 0.50 (55%) in r²SCAN+rVV10, 0.35 (39%) in optB88-vdW and 0.16 (18%) in RPBE. On average rev-vdW-DF2 put the 7 from the gas 0.56 eV (77%) too low, the 5 splittings on the surface 0.29 eV (31%) too low and the 3 recombinations 0.28 eV (22%) too high. In rev-vdW-DF2, 29 differences between them of over 0.2 eV (0.87 on average) were 58% off, and 86% had the right sign. So rev-vdW-DF2 missed our pass mark (0.2 eV and 25%, with differences under 50% off and 85% right in sign). RPBE met it. Trends between faces are barely tested. No measured case had a halogen, a precursor or a large ligand, or was on Mo or a silicide.", "In all 26 whole reactions that were checked against tabulated enthalpies (of metal halides, carbonyls and RuO₄), all four methods put the way from the gaseous precursor to the film too far uphill, by a mean 1.6 to 1.9 eV a molecule (47% to 57% of the mean size). Their spread doesn't show this error, and how it's shared among the steps is unknown.", "A random 162 steps were searched again on PET-MAD alone, about three times as hard and from another seed. In rev-vdW-DF2 its top was over 0.1 eV lower (about 14% of a typical barrier) in 24, and that much higher in 11. Only 10 of the lower ones were converged saddles that lead to the products, and those were at most 0.5 eV lower.", "As a test of the program alone, VASP made r²SCAN+rVV10 single points on the same structures for 1099 steps of smaller fragments without spin. Its barriers differed from our DFT code's by a mean 0.004 eV (0.6% of their mean size), and by at most 0.03."], "outcome": "On the lowest proposed path DFT couldn't converge this step's saddle, so the barrier is only an estimate, which may be too high or too low. The top is no stationary point: DFT relaxed it with its reacting coordinates held where PET-MAD's path was highest, and with springs on any other bond within the adsorbate that was about to part. Its distances from the slab were held too, as a first relaxation slid away from that point or was otherwise unsound. ", "reaction_energy_eV": {"rev-vdW-DF2": -1.23, "r²SCAN+rVV10": -1.33, "optB88-vdW": -1.06, "RPBE": -0.75, "range": "0.58 eV, 53% of their mean size (0.27 eV without RPBE)", "signs": "agree"}, "in_rev-vdW-DF2": {"apart": {"TaH3Cp2*": "H to 1 Si; H to 1 Ta", "H*": "H to 1 Si and 1 Ta", "TaH3(Cp)*": "Ta to 3 Si and 3 Ta; H to 1 Ta; H to 2 Ta; H to 1 Si and 1 Ta", "CpH*": "C to 1 Ta (×2); C to 1 Si (×2)"}, "at_the_top": {"bonds_to_the_slab_Å": {"Ta1–Si(s)": [2.56], "Ta1–Ta(s)": [2.87, 2.89], "C14–Ta(s)": [2.42], "H22–Ta(s)": [1.95], "H23–Ta(s)": [2.0], "H24–Ta(s)": [1.93], "H25–Si(s)": [1.53]}, "own_bonds_Å": {"Ta1–C2": 2.46, "Ta1–C4": 2.44, "C2–C4": 1.42, "Ta1–C6": 2.4, "C4–C6": 1.43, "Ta1–C8": 2.41, "C6–C8": 1.43, "Ta1–C10": 2.41, "C2–C10": 1.43, "C8–C10": 1.42, "C12–C14": 1.45, "C14–C16": 1.46, "C16–C18": 1.38, "C12–C20": 1.38, "C18–C20": 1.44, "Ta1–H22": 1.89, "Ta1–H23": 1.83, "Ta1–H24": 1.86}, "bader_charge_e": -1.29, "bader_charges_e": {"Ta1": 1.46, "C2": -0.14, "C4": -0.14, "C6": -0.16, "C8": -0.14, "C10": -0.16, "C12": -0.06, "C14": -0.28, "C16": -0.07, "C18": -0.07, "C20": -0.06}, "work_function_eV": {"clean": 4.95, "with_it": 4.37}, "d_band_centre_of_the_bonded_atoms_when_clean_eV": 0.62, "largest_move_of_a_slab_atom_Å": 0.43, "wavenumbers_cm-1": "17 49 57 69 91 97 99 125 134 164 175 220 274 297 318 421 455 485 541 563 582 599 633 659 697 707 739 789 801 807 810 812 825 830 853 866 881 894 970 981 998 1002 1009 1044 1049 1056 1069 1108 1113 1210 1216 1246 1253 1288 1339 1348 1353 1372 1388 1412 1419 1454 1466 1492 1906 2962 3099 3112 3121 3122 3139 3142 3144 3152 3188"}}, "notes": ["TaH3Cp2* is taken as it lands from the gas, with no full bond from its Ta to the slab. A form with one may be much lower, and may be the one in which it lands on another face.", "Whatever has over nine atoms other than H is in a wider cell than the rest. Each energy is taken against its own cell's clean slab.", "Past the top further bonds part, to give TaH2(Cp)* + CpH* + H*, so the path doesn't end at the equation's products, and any backward rate follows only from detailed balance."], "doubts": ["Some of these results are doubtful; see the notes after them."], "notes_on_the_results": {"doubts": ["TaH3(Cp)* moves an atom of the slab by 1.56 Å, so it doesn't simply lie on the face as that was cut."]}, "run_times": ["a search for a fragment's poses with the learned potential PET-MAD (140 atoms): 1,735 s on 16 vCPUs (AMD EPYC).", "a search for a step's saddles with the learned potential PET-MAD (141 atoms): 6,244 s on 16 vCPUs (AMD EPYC).", "rev-vdW-DF2 search for a saddle and its ends in our DFT code, with the learned potential PET-MAD choosing the steps (141 atoms): 13,954 s on 16 vCPUs (AMD EPYC).", "rev-vdW-DF2 relaxation of a slab in our DFT code (116 atoms): 125 s on 16 vCPUs (AMD EPYC).", "rev-vdW-DF2 single point on a slab in our DFT code, with a search for lower electronic states, 3 runs (116 to 141 atoms): 71 to 527 s each on 16 vCPUs (AMD EPYC).", "r²SCAN+rVV10 single point on a slab in our DFT code, with a search for lower electronic states, 2 runs (116 to 141 atoms): 283 to 659 s each on 16 vCPUs (AMD EPYC, Intel Xeon).", "optB88-vdW single point on a slab in our DFT code, with a search for lower electronic states, 2 runs (116 to 141 atoms): 76 to 150 s each on 16 vCPUs (Intel Xeon).", "RPBE single point on a slab in our DFT code, with a search for lower electronic states, 2 runs (116 to 141 atoms): 64 to 95 s each on 16 vCPUs (AMD EPYC, Intel Xeon).", "searches for saddles and their ends with a learned potential, and not DFT (141 atoms): 23 s on one shared H100.", "rev-vdW-DF2 relaxation of a held top in our DFT code, with the learned potential PET-MAD choosing the steps (141 atoms): 321 s on 16 vCPUs (AMD EPYC).", "rev-vdW-DF2 force constants of an adsorbate by finite differences in our DFT code, 5 runs (141 atoms): 1,224 to 2,754 s each on 16 vCPUs (AMD EPYC, Intel Xeon)."]}